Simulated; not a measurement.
{"formula": "TlAmS2", "space_group": "R-3m", "property": "relaxed structure and formation energy", "method": {"name": "r²SCAN+rVV10", "program": "dft", "known_error": "On compounds of Pa to Cm in our tests, with or without rVV10, it missed over 50 measured formation enthalpies by 0.07 to 0.08 eV per atom and 147 volumes by 2.2% on average."}, "notes": ["DFT took every step of the relaxation. No distortion of lower symmetry was looked for, except any that an order of spins or orbitals brings, so the crystal may be unstable against one.", "The values with spin–orbit coupling rest on a further run, with no atom moved and the spins started along c. All the others leave it out. With Pa to Cm we haven't tested the coupling's effect on the formation energy against measurement, and it can differ much between functionals and between programs.", "The hull is built from a list of measured and predicted phases of these elements, in the same method. Most of those were relaxed by a learned potential and then loosely by DFT, which in a few left the potential's cell as it was.", "In our tests the cohesive energies of Th to Cm missed by up to 1 eV per atom.", "Without spin–orbit coupling, which lowers free atoms of Tl, Pb, Bi and Po, the cohesive energy is too high.", "The density takes Am's mass number as 243.", "The states at the Fermi level are averaged over about 0.1 eV.", "Our list of phases has no other structure of this formula, so none was compared.", "Nearly all the compounds of Am from which the hull is built are copies of like elements' compounds, so a missing competing phase is likelier than usual.", "A partly filled 5f shell has several states in r²SCAN, and a calculation can end in one that is up to 0.1 eV per atom above the lowest, with another gap and another ranking of the magnetic orders. In our tests against measurement, r²SCAN bound trivalent americium too weakly, by about 0.8 eV for each Am atom, and tetravalent by 0.4. So it can make americium divalent where it really isn't.", "The moments on americium are the spins alone, without the orbital moment. In trivalent americium, the usual kind, the orbital moment cancels the spin, so americium may really have no moment.", "Americium has no stable isotope, so this crystal is radioactive.", "r²SCAN puts the filled 5f levels of americium too high and the empty ones too low, which can close a gap.", "r²SCAN+rVV10 can give a metal moments that are too large, or that the real one lacks, and can choose the wrong order."], "caution": "Some of these results are doubtful; see the notes after them.", "structure": {"cell": {"a": 4.113, "c": 21.836}, "sites": [["Tl", "3a", 0, 0, 0], ["Am", "3b", 0, 0, 0.5], ["S", "6c", 0, 0, 0.2336]], "relaxed_in": "r²SCAN+rVV10", "before_relaxation": {"source": "a guess, made by putting other elements into another crystal's structure, with its cell estimated from like compounds, by learned potentials and a fit to DFT's volumes", "space_group": "R-3m", "cell": {"a": 4.084, "c": 22.857}, "sites": [["Tl", "3a", 0, 0, 0], ["Am", "3b", 0, 0, 0.5], ["S", "6c", 0, 0, 0.2342]]}}, "values": {"formation_energy_eV_per_atom": -1.453, "energy_above_hull_meV_per_atom": 0, "cohesive_energy_eV_per_atom": 4.24, "band_gap_eV": 0.0, "states_at_fermi_level_per_eV_per_atom": 0.45, "unenhanced_sommerfeld_coefficient_mJ_per_K2_per_mol_of_atoms": 1.06, "density_g_per_cm3": 7.97, "volume_Å3_per_atom": 26.65, "magnetic_order": "antiferromagnetic", "kind_of_order_is_decided_in_this_method": false, "net_moment_μB_per_formula_unit": 0.0, "formation_energy_with_spin_orbit_eV_per_atom": -1.452, "band_gap_with_spin_orbit_eV": 0.0, "states_at_fermi_level_with_spin_orbit_per_eV_per_atom": 0.49, "dimensions_of_bonding": 3, "is_polar": false, "nearest_neighbours_Å": {"Am–S": 2.79, "Tl–S": 3.22}, "neighbours": {"Tl": "6 S at 3.22 Å [TlS₆ octahedron, angles 79 to 101°]", "Am": "6 S at 2.79 Å [AmS₆ octahedron, angles 85 to 95°]", "S": "3 Am at 2.79 Å and 3 Tl at 3.22 Å"}, "lowest_mixture_of_other_formulas": [{"formula": "Tl3AmS3", "space_group": "P2_1/m", "share_of_atoms": 0.583, "formation_energy_eV_per_atom": -1.004, "structure_is_by_analogy": true}, {"formula": "Am3S4", "space_group": "I-43d", "share_of_atoms": 0.275, "formation_energy_eV_per_atom": -2.194, "structure_is_by_analogy": true}, {"formula": "Am10S19", "space_group": "P4_2/n", "share_of_atoms": 0.142, "formation_energy_eV_per_atom": -1.781, "structure_is_by_analogy": true}], "energy_above_that_mixture_meV_per_atom": -11}, "notes_on_the_results": {"notes": ["Through its 6 S, Tl shares edges with 6 Tl and 6 Am, and corners with 6 Am. Through its 6 S, Am shares edges with 6 Tl and 6 Am, and corners with 6 Tl.", "The formation energy is relative to hcp Tl, double hcp Am (antiferromagnetic in r²SCAN+rVV10, unlike the real metal) and orthorhombic S₈.", "The relaxed crystal is itself among the listed phases, one built by analogy with a form of TlSmS₂.", "The magnetic order is undecided, since the lowest states are too close to rank with confidence."]}, "run_times": {"relaxation_and_ground_state": ["r²SCAN+rVV10 single point, 6 runs (spin-polarised): from 30 s (4 atoms, 100 k-points) to 52 s (4 atoms, 1,024 k-points, light settings) on 4 vCPUs (Intel Xeon), summing to 4.1 min.", "r²SCAN+rVV10 single point, 5 runs (spin-polarised, light settings): from 11 s (8 atoms, 256 k-points) to 59 s (16 atoms, 256 k-points) on 16 vCPUs, summing to 2.7 min.", "r²SCAN+rVV10 relaxation, 3 runs (spin-polarised): from 51 s (4 atoms, 392 k-points, 9 steps) to 3.4 min (8 atoms, 1,024 k-points, 5 steps) on 16 vCPUs (Intel Xeon), summing to 6.0 min.", "r²SCAN+rVV10 single point with band energies (8 atoms, 1,024 k-points, bands at 111 k-points, spin-polarised): 61 s on 16 vCPUs (Intel Xeon).", "r²SCAN+rVV10 single point with density of states (8 atoms, 98 k-points, 784-point k-mesh for the density of states, spin-polarised): 32 s on 16 vCPUs (Intel Xeon).", "r²SCAN+rVV10+SOC single point with density of states (8 atoms, 98 k-points, 784-point k-mesh for the density of states): 50 s on 16 vCPUs (AMD EPYC).", "Together these used 3.2 vCPU-hours."]}}